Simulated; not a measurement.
{"formula": "EuYSi4N7", "space_group": "P6_3mc", "property": "electronic permittivity and Born charges", "method": {"name": "HSE06 perturbation theory, with the ions held, on the structure from r²SCAN, in its magnetic order", "program": "dft", "known_error": "In our tests of HSE06 on 15 magnetic insulators, beside four in which it gave no value or didn't finish, the electronic permittivity was typically 6% from the measured one, and no crystal's mean error was much over 10%, except in two compounds of Eu, whose values were 20 and 51% too high."}, "notes": ["The indices and the reflectance, at normal incidence, hold well below the gap and above the vibrations, and the polarisability is by Clausius and Mossotti's relation. A single permittivity is a mean over directions, and the single index and the reflectance follow from the mean electronic permittivity. The principal indices are listed lowest first, and the birefringence is their spread.", "Tensors have x along a and y in the plane of a and b, and a Born tensor is that of the atom at its site's listed position, with a row for each direction of the field. An element's sites are numbered in the structure's order.", "The remaining notes are on the crystal's structure and ground state.", "r²SCAN can make the volume of a compound of divalent Eu 5% too small.", "r²SCAN puts europium's filled 4f states too high, so the real gap may be much wider than r²SCAN's.", "r²SCAN can choose the wrong magnetic order, or give one to a crystal that really has none."], "caution": "Some of these results are doubtful; see the notes after them.", "values": {"electronic_permittivity": 4.79, "refractive_index": 2.19, "principal_refractive_indices": [2.189, 2.189, 2.19], "birefringence": 0.002, "reflectance_below_the_gap": 0.139, "electronic_polarisability_Å3_per_formula_unit": 20.4, "electronic_permittivity_tensor": [[4.79, 0, 0], [0, 4.79, 0], [0, 0, 4.8]], "born_charges_e": [{"site": "Eu", "mean": 2.65, "tensor": [[2.67, 0, 0], [0, 2.67, 0], [0, 0, 2.61]]}, {"site": "Y", "mean": 3.96, "tensor": [[3.86, 0, 0], [0, 3.86, 0], [0, 0, 4.16]]}, {"site": "Si1", "mean": 3.29, "tensor": [[3.19, 0, 0], [0, 3.19, 0], [0, 0, 3.49]]}, {"site": "Si2", "mean": 3.2, "tensor": [[3.34, -0.09, 0.22], [-0.09, 3.23, -0.13], [0.25, -0.14, 3.02]]}, {"site": "N1", "mean": -2.64, "tensor": [[-2.51, 0, 0], [0, -2.51, 0], [0, 0, -2.89]]}, {"site": "N2", "mean": -2.83, "tensor": [[-2.93, 0.41, -0.16], [0.41, -2.46, 0.09], [-0.03, 0.02, -3.1]]}, {"site": "N3", "mean": -2.79, "tensor": [[-2.91, -0.15, -0.34], [-0.15, -3.08, 0.2], [-0.31, 0.18, -2.37]]}]}, "structure": {"cell": {"a": 6.009, "c": 9.809}, "sites": [["Eu", "2b", "1/3", "2/3", 0], ["Y", "2b", "1/3", "2/3", 0.3672], ["Si", "2a", 0, 0, 0.4431], ["Si", "6c", 0.1736, 0.8264, 0.6764], ["N", "2a", 0, 0, 0.2526], ["N", "6c", 0.1527, 0.8473, 0.5037], ["N", "6c", 0.4886, 0.5114, 0.7276]], "relaxed_in": "r²SCAN", "starting_structure": "a calculated one from the Materials Project"}, "ground_state": {"method": "r²SCAN", "program": "dft", "energy_above_hull_meV_per_atom": 6, "magnetic_order": "ferromagnetic", "kind_of_order_is_decided_in_this_method": false}, "notes_on_the_results": {"notes": ["Where the gap without exact exchange is narrow or closed, as it is here, HSE06's electronic permittivity can be far off.", "The structure's stability wasn't tested in HSE06. In r²SCAN a vibration at Γ is imaginary, at 92i cm⁻¹.", "The remaining notes are on the crystal's structure and ground state.", "The magnetic order is undecided, since the lowest states are too close to rank with confidence.", "The gap depends on the order: in r²SCAN and on the same k-points, another state, with opposed spins and no net moment, has a gap that is 0.07 eV wider."]}, "run_times": {"this_property": ["HSE06 single point (26 atoms, 48 k-points, spin-polarised): 2.7 min on 16 vCPUs (Intel Xeon).", "HSE06 DFPT permittivity and Born charges with their ground state (26 atoms, 48 k-points, further k-points of its own for the field's response, spin-polarised): 13 min on 32 vCPUs (Intel Xeon).", "Together these used 7.9 vCPU-hours."]}}